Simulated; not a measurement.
{"formula": "Cr2Co21B6", "space_group": "Fm-3m", "property": "Bader charges", "method": {"name": "r²SCAN, with Bader's analysis of the density", "program": "our DFT code", "known_error": "In our tests on over 100 crystals, our DFT code's and VASP's mean charges of an element differed by 0.01 e in the median, and by about 0.3 e at most, in perchlorates, where our DFT code's match a calculation with all the electrons."}, "notes": ["Sites are numbered by element in the order of the structure's list, and are given only where an element's atoms differ by 0.05 e or more.", "A Bader charge is not an oxidation state: in a salt it's usually smaller, and in an alloy it also counts how the atoms share the space.", "Our own script averages the atoms' charges, and gives any maximum of the density on a bond between two like atoms of a non-metal or metalloid to those atoms.", "Electrons between the atoms, as in an electride, count as an atom's unless the density has a maximum there.", "The remaining notes are on the crystal's structure and ground state.", "r²SCAN puts the magnetic metals Cr, Fe and Co too low in energy beside many of their compounds, so one that has been made can seem unstable, most of all where that element is among its competing phases.", "r²SCAN can give a metal moments that are too large, or that the real one lacks, and can choose the wrong order."], "values": {"mean_charges_e": {"Cr": 0.87, "Co": 0.05, "B": -0.47}, "charges_of_unlike_sites_e": {"Co1": 0.28, "Co2": 0.01, "Co3": 0.06}, "mean_basin_volumes_Å3": {"Cr": 10.3, "Co": 10.3, "B": 7.4}}, "structure": {"cell": {"a": 10.391}, "sites": [["Cr", "8c", 0.25, 0.25, 0.25], ["Co", "4a", 0, 0, 0], ["Co", "32f", 0.3811, 0.3811, 0.3811], ["Co", "48h", 0, 0.1705, 0.1705], ["B", "24e", 0.2758, 0, 0]], "relaxed_in": "r²SCAN", "starting_structure": "a calculated one from the Materials Project"}, "ground_state": {"method": "r²SCAN", "program": "our DFT code", "energy_above_hull_meV_per_atom": 60, "magnetic_order": "ferrimagnetic"}, "run_times": {"this_property": ["Our DFT code, r²SCAN single point with Bader charges (29 atoms, 7×7×7 k-mesh, spin-polarised): 84 s on 16 vCPUs (AMD EPYC)."]}}